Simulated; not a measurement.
{"formula": "Nb2VS4", "space_group": "C2/m", "property": "band gap", "method": {"name": "HSE06, without phonons or spin–orbit coupling", "program": "dft", "known_error": "In our tests HSE06 left no gap in two magnets that are measured to have one of about 1 eV or more."}, "notes": ["The calculation keeps the crystal's symmetry, so it could miss a gap that needs orbitals or charges to order, or atoms to pair.", "The remaining notes are on the crystal's structure and ground state.", "Without a U, r²SCAN can turn an insulating sulfide or selenide with moments into a metal, as r²SCAN did GaV₄S₈ in our tests, though most such metals had no gap in HSE06 either.", "r²SCAN can give a metal moments that are too large, or that the real one lacks, and can choose the wrong order."], "structure": {"cell": {"a": 13.129, "b": 3.4, "c": 6.041, "beta": 115.59}, "sites": [["Nb", "4i", 0.2588, 0, 0.3161], ["V", "2a", 0, 0, 0], ["S", "4i", 0.1046, 0, 0.4435], ["S", "4i", 0.3644, 0, 0.021]], "relaxed_in": "r²SCAN", "starting_structure": "a guess, made by putting other elements into another crystal's structure, and relaxing or resizing it with learned potentials"}, "values": {"band_gap_eV": 0.0}, "ground_state": {"method": "r²SCAN", "program": "dft", "energy_above_hull_meV_per_atom": 33, "band_gap_eV": 0.0, "magnetic_order": "antiferromagnetic"}, "notes_on_the_results": {"notes": ["The valence and conduction bands overlap, by at least 0.53 eV."]}, "run_times": {"this_property": ["HSE06 single point with band energies, 2 runs (14 atoms, 64 k-points, bands at 8 k-points, spin-polarised): 55 to 79 s each on 16 vCPUs (AMD EPYC).", "PBEsol+U single point, 5 runs (14 atoms, 18 k-points, spin-polarised): 7 to 11 s each on 4 vCPUs (AMD EPYC), summing to 42 s.", "PBEsol+U search for the lowest filling of the orbitals (14 atoms, 18 k-points, spin-polarised, light settings): 92 s on 4 vCPUs (AMD EPYC).", "Together these used 45 vCPU-minutes."]}}